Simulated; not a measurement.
{"formula": "LaYCu2O4", "space_group": "P-3m1", "property": "Seebeck coefficient against doping and temperature", "of": {"carriers": "holes"}, "method": {"name": "Boltzmann equation at a constant relaxation time, on HSE06's bands with spin–orbit coupling", "program": "The DFT code and BoltzTraP2 26.3.1", "known_error": "In our only tests with gaps over 1 eV in r²SCAN, on three oxides and TiCoSb, whose gaps reach 2.2 eV, it fell short of all 14 measured coefficients, typically by a third. Our tests had bands that were fitted to HSE06's levels at fewer k-points. Our checks add no k-points between the lines that a note describes, so a value can occasionally be off by several times what they show, above all where many bands cross near an edge, as in a supercell."}, "notes": ["Each mass is that of one parabolic band with as many holes and the same conductivity or Seebeck coefficient.", "The values without an axis are for grains of all orientations side by side.", "While one sign of carrier conducts, the coefficient depends on how the relaxation time changes with energy, and not on its length. The second set of values has scattering in proportion to the density of states, which in doped crystals missed measurements by more, nearly always falling short, and sometimes had the wrong sign.", "Doping only moves the Fermi level in the static crystal's bands, which is crude at 10²¹ per cm³. Phonon drag and polarons are left out, and whether the crystal can be so doped or so heated isn't calculated.", "The remaining notes are on the crystal's structure and ground state.", "r²SCAN binds monovalent Cu in oxides too weakly against divalent Cu and the metal, by about 0.1 eV for each Cu atom in our test against measurement. So it makes Cu₂O unstable against CuO and Cu, though the real one is stable.", "r²SCAN puts Cu's and Ag's filled d levels too high, so such a compound's gap is typically 0.8 to 1.5 eV too narrow, and can close."], "caution": "Some of these results are doubtful; see the notes after them.", "structure": {"cell": {"a": 3.696, "c": 11.311}, "sites": [["La", "1a", 0, 0, 0], ["Y", "1b", 0, 0, 0.5], ["Cu", "2d", "1/3", "2/3", 0.2571], ["O", "2d", "1/3", "2/3", 0.0979], ["O", "2d", "1/3", "2/3", 0.4162]], "relaxed_in": "r²SCAN", "starting_structure": "a calculated one from the Open Quantum Materials Database"}, "values": {"net_doping_per_cm3": [1e+18, 1e+19, 1e+20, 1e+21], "seebeck_coefficient_microvolt_per_K": {"300 K": [763, 565, 366, 172], "600 K": [824, 626, 428, 229], "900 K": [852, 654, 455, 256]}, "seebeck_coefficient_with_scattering_by_density_of_states_microvolt_per_K": {"300 K": [747, 549, 351, 160], "600 K": [824, 625, 427, 232], "900 K": [858, 660, 461, 263]}, "seebeck_coefficient_by_axis_microvolt_per_K": {"a": {"300 K": [762, 564, 366, 172], "600 K": [824, 626, 427, 229], "900 K": [851, 653, 454, 255]}, "c": {"300 K": [789, 591, 393, 196], "600 K": [836, 638, 439, 238], "900 K": [887, 688, 490, 293]}}, "conductivity_over_relaxation_time_1e18_per_ohm_m_s": {"300 K": [0.01, 0.1, 1.0, 10], "600 K": [0.01, 0.1, 1.0, 10], "900 K": [0.01, 0.1, 1.0, 10]}, "conductivity_over_relaxation_time_by_axis_1e18_per_ohm_m_s": {"a": {"300 K": [0.015, 0.15, 1.5, 15], "600 K": [0.015, 0.15, 1.5, 15], "900 K": [0.015, 0.15, 1.5, 15]}, "c": {"300 K": [0.00079, 0.0079, 0.08, 0.89], "600 K": [0.00093, 0.0093, 0.094, 0.97], "900 K": [0.001, 0.01, 0.1, 1.0]}}, "fermi_level_below_the_valence_band_top_eV": {"300 K": [-0.17, -0.11, -0.05, 0.03], "600 K": [-0.38, -0.26, -0.14, -0.01], "900 K": [-0.61, -0.43, -0.25, -0.06]}, "conductivity_mass_in_electron_masses": {"300 K": [2.7, 2.7, 2.7, 2.7], "600 K": [2.7, 2.7, 2.7, 2.7], "900 K": [2.8, 2.8, 2.8, 2.8]}, "seebeck_mass_in_electron_masses": {"300 K": [8.1, 8.1, 8.0, 7.5], "600 K": [6.5, 6.5, 6.4, 6.2], "900 K": [5.4, 5.4, 5.3, 5.1]}, "highest_power_factor_over_relaxation_time_1e10_W_per_m_K2_s": {"300 K": 31, "600 K": 55, "900 K": 66}, "doping_at_that_power_factor_per_cm3": {"300 K": 1e+21, "600 K": 1e+21, "900 K": 1e+21}, "seebeck_coefficient_at_that_power_factor_microvolt_per_K": {"300 K": 172, "600 K": 229, "900 K": 256}, "gap_of_these_bands_eV": 3.84}, "ground_state": {"method": "r²SCAN", "program": "dft", "energy_above_hull_meV_per_atom": 55, "magnetic_order": "none"}, "notes_on_the_results": {"notes": ["HSE06's levels were calculated at every k-point. A rough fit to them, from r²SCAN's bands, served only to choose the first of those k-points.", "The bands have a gap of 3.84 eV. HSE06 places f bands only roughly, so these results would be unreliable if the narrow f bands of La lay near a band edge, which this calculation doesn't tell.", "Within 0.3 eV of their top, the valence bands have maxima at H (2 valleys, shared by 2 bands). Valleys with a barrier of under 15 meV between them count as one. Where two bands cross, the interpolation can make the crossing look like a valley.", "The sums count the calculated bands' states within 1.2 eV of the band edges, with BoltzTraP2's limit on the Fermi function's argument (fd._FD_XMAX) set to 60. For the second set, our script finds the mean squared velocity at each energy in bins of 0.005 meV, on up to eight randomly shifted k-meshes.", "BoltzTraP2 interpolated the bands from 344 k-points that symmetry leaves distinct, and misses further points near the edges by about 1 meV. The crystal's lattice planes lie up to 11.3 Å apart, so each k-point near a band edge was put on a line of 16 across the zone, at right angles to those planes. As a check, the sums were repeated with lines of half as many, and with a Fourier series that is smoother from one line to the next, each time with other random shifts. That changes the given tables of Seebeck coefficients and conductivities by 2% or less, with a coefficient's size taken as at least 86 μV/K and at most 500.", "The highest power factor is sought among the dopings of 10¹⁷ to 10²¹ per cm³ that give the coefficient the carriers' own sign, and leave the Fermi level within 0.5 eV of the gap. At 300, 600 and 900 K it is still rising at one of those limits."]}, "run_times": {"this_property": ["r²SCAN+SOC single point with band energies, 3 runs (8 atoms, 72 k-points): from 12 s (bands at 69 k-points) to 16 s (bands at 105 k-points) on 16 vCPUs (AMD EPYC), summing to 42 s.", "r²SCAN+SOC single point with band energies (8 atoms, 72 k-points, bands at 7 k-points): 15 s on 4 vCPUs (AMD EPYC).", "Gaussian-process model of a hybrid's correction to the bands, 4 runs: 1 to 2 s each on 4 vCPUs (Intel Xeon), summing to 6 s.", "HSE06+SOC single point with band energies, 3 runs (8 atoms, 36 k-points, light settings): from 51 s (bands at 17 k-points) to 64 s (bands at 22 k-points) on 16 vCPUs (AMD EPYC), summing to 2.8 min.", "HSE06+SOC single point with band energies, 2 runs (8 atoms, 36 k-points, light settings): 5.5 min (bands at 200 k-points) and 15 min (bands at 188 k-points) on 16 vCPUs (Intel Xeon).", "BoltzTraP2, band interpolation and Boltzmann transport, 3 runs (8 atoms, 8 bands): from 23 s (176 irreducible k-points) to 30 s (344 irreducible k-points) on 4 vCPUs (AMD EPYC), summing to 79 s.", "BoltzTraP2, band interpolation and search for valleys (8 atoms, 8 bands, 140 irreducible k-points): 4 s on 4 vCPUs (AMD EPYC).", "Together these used 6.6 vCPU-hours."]}}